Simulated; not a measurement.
{"formula": "C6H9Cl3N2O5Sn", "space_group": "P-1", "property": "orbital make-up of the electronic states", "method": {"name": "r²SCAN+rVV10, with Löwdin's projections of the states", "program": "our DFT code", "known_error": "In our tests on 61 crystals, our DFT code and VASP agreed within 0.05 eV on a centre and 1 point on a share nine times in ten, but another choice of orbitals often changes a share by 10 to 60% of itself, and typically moves a centre by 0.1 eV, or by 0.3 for an early metal's d and 0.7 for a metal's p."}, "notes": ["Our DFT code projects the states on free atoms' orbitals, made orthogonal by Löwdin's method, and our own script averages over energy, so counts and shares are approximate.", "A shell's centre is the mean energy of the middle 80% of its filled states, over all its element's atoms, and its marks are the means around their 10% and 90% points. Its count includes its share of the bonds, so a formally empty shell has one too.", "Energies are from the valence-band top, and states are counted down to −12 eV, or −17 for Sn 5s. A shell may have gaps between its marks, so its centre is a mean and needn't be a level. Weight in a distant band can pull a mark far out, and the centre too.", "The shares of the highest filled and the lowest empty state are means over any states that are degenerate with them. Those within 0.3 eV can differ, since a flatter band nearby can outweigh that state.", "The rest of the states lies in shells that aren't named, such as most elements' outer s, or in no orbital, as between the atoms.", "These states are calculated without spin–orbit coupling, which would split Sn 5p.", "The remaining notes are on the crystal's structure and ground state.", "In a crystal of molecules, the gap in r²SCAN+rVV10 was typically 35 to 45% narrower than by G₀W₀ in our tests."], "caution": "Some of these results are doubtful; see the notes after them.", "structure": {"cell": {"a": 7.348, "b": 7.945, "c": 11.236, "alpha": 81.25, "beta": 83.23, "gamma": 86.16}, "sites": [["N", "2i", 0.1964, 0.3231, 0.426], ["N", "2i", 0.2364, 0.5768, 0.3356], ["H", "2i", 0.0467, 0.4009, 0.1744], ["H", "2i", 0.1421, 0.2139, 0.8569], ["H", "2i", 0.2028, 0.2255, 0.2087], ["H", "2i", 0.1767, 0.1964, 0.4405], ["H", "2i", 0.2581, 0.6741, 0.2659], ["H", "2i", 0.2272, 0.3637, 0.6074], ["H", "2i", 0.2797, 0.6931, 0.4903], ["H", "2i", 0.2849, 0.4219, 0.1311], ["H", "2i", 0.3707, 0.2196, 0.8542], ["Sn", "2i", 0.3035, 0.9301, 0.7729], ["C", "2i", 0.1587, 0.8039, 0.0183], ["C", "2i", 0.1834, 0.3634, 0.2011], ["C", "2i", 0.2043, 0.4197, 0.3176], ["C", "2i", 0.226, 0.4184, 0.5138], ["C", "2i", 0.2516, 0.5795, 0.4561], ["C", "2i", 0.3694, 0.8033, 0.0196], ["O", "2i", 0.0665, 0.745, 0.1121], ["O", "2i", 0.0967, 0.8681, 0.9187], ["O", "2i", 0.2665, 0.1813, 0.8163], ["O", "2i", 0.4345, 0.7405, 0.1134], ["O", "2i", 0.4603, 0.871, 0.9221], ["Cl", "2i", 0.0732, 0.0043, 0.6387], ["Cl", "2i", 0.3396, 0.6359, 0.7448], ["Cl", "2i", 0.431, 0.9728, 0.3529]], "relaxed_in": "r²SCAN+rVV10", "starting_structure": "a measured one from the Crystallography Open Database"}, "values": {"filled_shells": {"N 2p": {"electrons_per_atom": 3.6, "centre_eV": -6.25, "lower_mark_eV": -10.9, "upper_mark_eV": -2.1}, "H 1s": {"electrons_per_atom": 0.5, "centre_eV": -6.18, "lower_mark_eV": -10.2, "upper_mark_eV": -3.8}, "Sn 5s": {"electrons_per_atom": 0.9, "centre_eV": -8.54, "lower_mark_eV": -14.9, "upper_mark_eV": -4.8}, "Sn 5p": {"electrons_per_atom": 1.0, "centre_eV": -4.63, "lower_mark_eV": -8.1, "upper_mark_eV": -2.5}, "C 2p": {"electrons_per_atom": 2.5, "centre_eV": -5.24, "lower_mark_eV": -9.7, "upper_mark_eV": -0.9}, "O 2p": {"electrons_per_atom": 4.7, "centre_eV": -4.13, "lower_mark_eV": -8.4, "upper_mark_eV": -1.2}, "Cl 3p": {"electrons_per_atom": 5.5, "centre_eV": -1.91, "lower_mark_eV": -3.9, "upper_mark_eV": -1.2}}, "shares_within_0.3_eV_of_the_valence_band_top_percent": {"C 2p": 86, "N 2p": 7, "H 1s": 4, "Cl 3p": 2}, "shares_within_0.3_eV_of_the_conduction_band_bottom_percent": {"O 2p": 40, "C 2p": 39, "Sn 5s": 8, "Cl 3p": 6, "Sn 5p": 1, "the rest": 5}, "shares_of_the_highest_filled_state_percent": {"C 2p": 90, "N 2p": 5, "H 1s": 3, "Cl 3p": 1, "O 2p": 1}, "shares_of_the_lowest_empty_state_percent": {"Sn 5s": 30, "O 2p": 21, "Cl 3p": 20, "C 2p": 16, "H 1s": 2, "Sn 5p": 1, "the rest": 10}}, "ground_state": {"method": "r²SCAN+rVV10", "program": "our DFT code", "energy_above_hull_meV_per_atom": 133, "magnetic_order": "none"}, "notes_on_the_results": {"notes": ["What a shell has below the lowest energy that is counted, as in the 2s bands of N, O and F, is left out, so its count can be short. That limit may run through a band here, so the marks and centres of N 2p and H 1s may depend on it."]}, "run_times": {"this_property": ["Our DFT code, r²SCAN+rVV10 single point with density of states (52 atoms, 48 k-points, 280-point k-mesh for the density of states): 4.1 min on 16 vCPUs (Intel Xeon)."]}}